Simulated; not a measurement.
{"subject": "A step of wet etching: the Ge–O bond of GeH(SiH₃)₂–OH, attacked in water by HF with H₃O⁺, with 3 further water molecules", "context": "The cluster is a free molecule that stands for one site of SiGe, with no lattice to hold it. The etchant is met in acidified HF. Clusters and etchants are crossed systematically, so this needn't be a workable etch, and one step's rate isn't a film's etch rate.", "cluster_smiles": "[SiH3][GeH:1]([SiH3])[OH:2]", "etchant_smiles": "[FH:3].[OH3+]", "numbered_atoms": "1 is the centre, 2 leaves it, and 3 or an atom like it attacks. Protons on N, O, S and halogens are free to move, so the names are of the starting forms.", "total_charge": 1, "method": {"search": "A learned potential (OrbMol-v2), with a correction for the solvent that we fitted to DFT, searched at random for the complexes, intermediates and saddles, with protons passing directly or by way of the other molecules. It kept only paths on which the named etchant breaks the named bond, though a water may bind the centre too, and which leave the cluster's other bonds whole. So an attack by another of the molecules, on another bond or on a capping group may be faster. Most of that search ran on a quicker network that we taught to copy the potential, which then refined the lowest. All structures are closed shells, so no path by way of radicals, or of the solid's own electrons and holes, was searched.", "structures_and_vibrations": "B3LYP-D4 in PySCF, in a C-PCM continuum of water with SMD's radii (but at least 2 Å for metals), then converged the lowest candidates, followed each saddle downhill to both its ends by relaxations in short steps, and gave the vibrations, by differences of its forces. Its basis is def2-SVP on H to F, and def2-TZVP on heavier atoms without the main groups' f functions, with diffuse functions on N, chalcogens and halogens. Every structure, vibration and energy here is from DFT or beyond. ", "energies": "Final energies are single points by PySCF, in the def2-TZVPD basis with density fitting, in SMD's continuum of water at 25 °C, with SMD18's radii for Br and I and at least 2 Å for each metal. Elements past Kr have def2's scalar-relativistic core potentials, and there is no other relativity, no spin–orbit coupling and no counterpoise correction. The second continuum is C-PCM, with 1.2 times the van der Waals radii (1.32 Å for H, and at least 2.4 Å for metals) and no surface tensions. The values in a vacuum are on the same structures. There most ions with two or more negative charges don't bind their last electrons, which only the basis holds in. CCSD(T) is a composite estimate of its basis limit in a vacuum, with ωB97M-V's solvation energy added: Hartree–Fock in quadruple zeta, MP2's correlation extrapolated from triple and quadruple zeta (both by PySCF), and Psi4's DLPNO-CCSD(T) less its local MP2 in triple zeta, with its normal cut-offs, but for a tight one on pairs and looser ones on triples. The bases are jun-cc-pV(n+d)Z for H, B to F and Al to Cl, cc-pwCVnZ for the d block, and aug-cc-pwCVnZ less its highest diffuse shell for the heavier p block, with core potentials from Cu on. The d block's outer cores and the heavier p block's d shells are correlated, and other cores are frozen. On 14 small reactions of ours, the local approximation was 0.014 eV (0.6% of their mean size) from canonical CCSD(T) on average, and at most 0.04 eV (3%), and bound every complex a little too weakly.", "charges_and_bond_orders": "Charges, Wiberg's bond orders (both in intrinsic atomic orbitals) and frontier levels are ωB97M-V's in SMD. Atoms are numbered by their lines in that point's own structure, and angles are in degrees.", "free_energies": "A free energy adds to each method's energy the zero-point and thermal terms of a rigid rotor and harmonic oscillator, with Grimme's free-rotor entropy for soft modes, at 1 mol/L. Each state is the lowest arrangement that was found for it, with no symmetry number or entropy of conformers, so values are for one bond. Changes of conformer and of hydrogen bonds, the moves of protons away from an intermediate's centre or within the reactants' and products' complexes, and a metal's uptake of water are all taken to be fast.", "barriers_and_rates": "The barrier is the largest rise in free energy along the path, from the separate reactants, their complex, or any intermediate that is reached before that rise's top. B3LYP-D4, with estimated thermal terms, judges which minima off the path are so reached. But where such a minimum seemed deep enough to raise the barrier, and its way in lay within about 30 kJ/mol of that top, ωB97M-V at 25 °C settles it for all methods. Every method's barrier is along the path that is lowest by ωB97M-V, which needn't be its own lowest. Rates are Eyring's, with no tunnelling or recrossing. The continuum is that of pure water at 25 °C at every temperature, which is a rough stand-in for a hot or concentrated bath, and its own entropy is counted in the energy. Bringing molecules together costs a gas's entropy here, so a barrier from the separate reactants probably grows too fast with temperature, by roughly 15 kJ/mol in 100 K, and these rates give no reliable activation energy."}, "known_errors": "These calculations missed their check against measurements, in every method. On 31 measured rates of molecules in water, ωB97M-V's barriers are 13 kJ/mol (17%) off on average, which is over a hundredfold in rate. It orders 49 of 53 clearly different pairs of molecules' rates rightly, but its differences are about as far off as the measured ones are large. Against 19 etch rates of Si, Ge and their compounds, each taken as one site's barrier, it's 27 kJ/mol (30%) off, and orders only 16 of 21 clear pairs rightly, so it doesn't predict selectivities. Its 22 activation energies are 30 kJ/mol (51%) too low on average. No molecule tested an oxidation, fluoride's attack on Si, or any bond of Si or Ge but Si–O, and nothing tested HfO₂, ZrO₂, a low-k film or any III–V compound but AlN. In our own tests, three new searches in place of the one, with an earlier and less thorough way of following them up, moved 102 barriers by 4 kJ/mol (6%) on average, 13 of them by over 10, and by at most 26. Converging and vibrating the structures again in a triple-zeta basis on every atom moved 21 smaller cases' barriers by 1.2 kJ/mol (1.4%) on average, and by at most 4. The forces leave out the grid's response. Adding it, on a finer grid, moved 34 structures' free energies by 0.3 kJ/mol on average (0.4% of a typical barrier), and by at most 3.", "separate_reactants": {"about": "The zero of every level is the cluster alone at 1 mol/L, and the etchant together with its waters at 1 mol/L, each in the continuum. That leaves out the coming together of HF and H₃O⁺ from a dilute bath, whose free energy is +21 kJ/mol by ωB97M-V at 1 mol/L, from three waters round each.", "cluster": {"centre": "Ge2", "centre's_charge": 0.5, "centre's_neighbours": [{"atoms": "Ge2–O1", "group": "OH, which leaves", "length_ang": 1.845, "bond_order": 0.73, "charge": -0.89, "hydrogen_bonds_accepted": 0}, {"atoms": "Ge2–Si3", "group": "SiH₃", "length_ang": 2.402, "bond_order": 0.96, "charge": 0.42, "angle_from_the_leaving_atom": 108}, {"atoms": "Ge2–Si4", "group": "SiH₃", "length_ang": 2.402, "bond_order": 0.96, "charge": 0.42, "angle_from_the_leaving_atom": 108}, {"atoms": "Ge2–H6", "group": "H", "length_ang": 1.542, "bond_order": 0.95, "charge": -0.08, "angle_from_the_leaving_atom": 101}], "highest_filled_eV": -9.269, "lowest_empty_eV": 0.856}, "etchant_with_its_waters": {"molecules": "HF + H₃O⁺ + 3 H₂O", "highest_filled_eV": -12.274, "imaginary_modes_counted_as_real_per_cm": ["30i"]}}, "mechanism": "associative: the centre takes a new group, and the bond breaks afterwards", "lowest_path_found": [{"point": "the reactants' complex", "molecules": "GeSi₂H₉O⁺ + HF + 4 H₂O", "free_energy_at_25_C_kJ_per_mol": {"ωB97M-V": 2.4, "PBE0-D3(BJ)": 12.2, "r²SCAN-D4": 13.6, "LC-ωPBE-D3(BJ)": 5.6, "ωB97M-V in C-PCM": 3.5}, "energy_without_thermal_terms_by_ωB97M-V_kJ_per_mol": -43.9, "centre": "Ge2", "centre's_charge": 0.44, "centre's_neighbours": [{"atoms": "Ge2–O4", "group": "OH₂, which leaves", "length_ang": 1.98, "bond_order": 0.51, "charge": -0.69, "hydrogen_bonds_accepted": 0}, {"atoms": "Ge2–Si1", "group": "SiH₃", "length_ang": 2.397, "bond_order": 0.97, "charge": 0.45, "angle_from_the_leaving_atom": 102}, {"atoms": "Ge2–Si3", "group": "SiH₃", "length_ang": 2.393, "bond_order": 0.97, "charge": 0.48, "angle_from_the_leaving_atom": 100}, {"atoms": "Ge2–H13", "group": "H", "length_ang": 1.533, "bond_order": 0.96, "charge": -0.05, "angle_from_the_leaving_atom": 95}], "imaginary_modes_counted_as_real_per_cm": ["104i"]}, {"point": "saddle 1", "what": "Between the two ends of its descents, Ge2–F5 forms and H18 moves from F5 to O9.", "unstable_mode_per_cm": "105i", "that_mode_mostly_changes": ["F5–H18", "Ge2–F5", "O9–H18"], "free_energy_at_25_C_kJ_per_mol": {"ωB97M-V": 7.0, "PBE0-D3(BJ)": 16.7, "r²SCAN-D4": 16.1, "LC-ωPBE-D3(BJ)": 10.1, "ωB97M-V in C-PCM": 10.2}, "energy_without_thermal_terms_by_ωB97M-V_kJ_per_mol": -42.6, "centre": "Ge2", "centre's_charge": 0.45, "centre's_neighbours": [{"atoms": "Ge2–O4", "group": "OH₂, which leaves", "length_ang": 2.044, "bond_order": 0.44, "charge": -0.7, "hydrogen_bonds_accepted": 0}, {"atoms": "Ge2–Si1", "group": "SiH₃", "length_ang": 2.392, "bond_order": 0.97, "charge": 0.45, "angle_from_the_leaving_atom": 99}, {"atoms": "Ge2–Si3", "group": "SiH₃", "length_ang": 2.388, "bond_order": 0.97, "charge": 0.47, "angle_from_the_leaving_atom": 97}, {"atoms": "Ge2–F5", "group": "F", "length_ang": 2.293, "bond_order": 0.19, "charge": -0.59, "hydrogen_bonds_accepted": 1, "angle_from_the_leaving_atom": 177}, {"atoms": "Ge2–H13", "group": "H", "length_ang": 1.533, "bond_order": 0.95, "charge": -0.06, "angle_from_the_leaving_atom": 92}], "other_changing_bonds": [{"atoms": "F5–H18", "length_ang": 1.183, "bond_order": 0.37}, {"atoms": "O9–H18", "length_ang": 1.166, "bond_order": 0.46}]}, {"point": "intermediate 1", "what": "an adduct", "molecules": "GeSi₂H₉OF + H₃O⁺ + 3 H₂O", "free_energy_at_25_C_kJ_per_mol": {"ωB97M-V": 1.8, "PBE0-D3(BJ)": 10.4, "r²SCAN-D4": 10.2, "LC-ωPBE-D3(BJ)": 7.1, "ωB97M-V in C-PCM": 2.5}, "energy_without_thermal_terms_by_ωB97M-V_kJ_per_mol": -60.9, "centre": "Ge2", "centre's_charge": 0.51, "centre's_neighbours": [{"atoms": "Ge2–O4", "group": "OH₂, which leaves", "length_ang": 2.519, "bond_order": 0.16, "charge": -0.76, "hydrogen_bonds_accepted": 0}, {"atoms": "Ge2–Si1", "group": "SiH₃", "length_ang": 2.394, "bond_order": 0.97, "charge": 0.46, "angle_from_the_leaving_atom": 82}, {"atoms": "Ge2–Si3", "group": "SiH₃", "length_ang": 2.395, "bond_order": 0.97, "charge": 0.43, "angle_from_the_leaving_atom": 84}, {"atoms": "Ge2–F5", "group": "F", "length_ang": 1.902, "bond_order": 0.47, "charge": -0.61, "hydrogen_bonds_accepted": 1, "angle_from_the_leaving_atom": 175}, {"atoms": "Ge2–H13", "group": "H", "length_ang": 1.535, "bond_order": 0.94, "charge": -0.08, "angle_from_the_leaving_atom": 79}]}, {"point": "held point 1", "what": "No lower saddle was found for this part, in which Ge2–O4 breaks. In its place this is the structure relaxed with Ge2–O4 held apart, from which DFT falls to the bonded side when it's let go.", "force_left_on_that_bond_eV_per_ang": 0.1, "free_energy_at_25_C_kJ_per_mol": {"ωB97M-V": 11.1, "PBE0-D3(BJ)": 17.3, "r²SCAN-D4": 19.4, "LC-ωPBE-D3(BJ)": 14.7, "ωB97M-V in C-PCM": 16.7}, "energy_without_thermal_terms_by_ωB97M-V_kJ_per_mol": -45.5, "centre": "Ge2", "centre's_charge": 0.52, "centre's_neighbours": [{"atoms": "Ge2–O4", "group": "OH₂, which leaves", "length_ang": 3.457, "bond_order": 0, "charge": -0.83, "hydrogen_bonds_accepted": 0}, {"atoms": "Ge2–Si1", "group": "SiH₃", "length_ang": 2.401, "bond_order": 0.97, "charge": 0.45, "angle_from_the_leaving_atom": 88}, {"atoms": "Ge2–Si3", "group": "SiH₃", "length_ang": 2.403, "bond_order": 0.97, "charge": 0.43, "angle_from_the_leaving_atom": 78}, {"atoms": "Ge2–F5", "group": "F", "length_ang": 1.851, "bond_order": 0.54, "charge": -0.58, "hydrogen_bonds_accepted": 1, "angle_from_the_leaving_atom": 168}, {"atoms": "Ge2–H13", "group": "H", "length_ang": 1.539, "bond_order": 0.94, "charge": -0.07, "angle_from_the_leaving_atom": 69}]}, {"point": "the products' complex", "molecules": "GeSi₂H₇F + H₃O⁺ + 4 H₂O", "free_energy_at_25_C_kJ_per_mol": {"ωB97M-V": 2.5, "PBE0-D3(BJ)": 6.8, "r²SCAN-D4": 8.6, "LC-ωPBE-D3(BJ)": 10.0, "ωB97M-V in C-PCM": 4.0}, "energy_without_thermal_terms_by_ωB97M-V_kJ_per_mol": -62.0, "centre": "Ge2", "centre's_charge": 0.52, "centre's_neighbours": [{"atoms": "Ge2–O4", "group": "OH₃, which leaves", "length_ang": 5.482, "bond_order": 0, "charge": -0.61, "hydrogen_bonds_accepted": 0}, {"atoms": "Ge2–Si1", "group": "SiH₃", "length_ang": 2.402, "bond_order": 0.97, "charge": 0.45}, {"atoms": "Ge2–Si3", "group": "SiH₃", "length_ang": 2.401, "bond_order": 0.97, "charge": 0.46}, {"atoms": "Ge2–F5", "group": "F", "length_ang": 1.861, "bond_order": 0.53, "charge": -0.56, "hydrogen_bonds_accepted": 2}, {"atoms": "Ge2–H13", "group": "H", "length_ang": 1.541, "bond_order": 0.95, "charge": -0.06}], "imaginary_modes_counted_as_real_per_cm": ["18i"]}], "barrier": {"at_25_C_kJ_per_mol": {"ωB97M-V": 11.1, "PBE0-D3(BJ)": 17.3, "r²SCAN-D4": 19.4, "LC-ωPBE-D3(BJ)": 14.7, "ωB97M-V in C-PCM": 16.7}, "range_over_the_methods_kJ_per_mol": 8.3, "that_range_as_percent_of_ωB97M-V's_barrier": 75, "by_ωB97M-V_it_runs": "from the separate reactants to held point 1", "its_parts_by_ωB97M-V_kJ_per_mol": {"energy_in_a_vacuum": -70.7, "the_continuum": 25.1, "zero_point_energy": 9.3, "thermal_enthalpy": 5.3, "minus_T_times_entropy": 42.0}, "the_same_rise_by_the_structures'_B3LYP-D4_kJ_per_mol": 14.7}, "rates": [{"celsius": 25, "barrier_by_ωB97M-V_kJ_per_mol": 11.1, "log10_of_the_rate_per_second_with_1_mol_per_L_of_etchant_with_its_parts_together": {"ωB97M-V": 10.8, "PBE0-D3(BJ)": 9.8, "r²SCAN-D4": 9.4, "LC-ωPBE-D3(BJ)": 10.2, "ωB97M-V in C-PCM": 9.9}}, {"celsius": 80, "barrier_by_ωB97M-V_kJ_per_mol": 19.7, "log10_of_the_rate_per_second_with_1_mol_per_L_of_etchant_with_its_parts_together": {"ωB97M-V": 9.9, "PBE0-D3(BJ)": 9.0, "r²SCAN-D4": 8.7, "LC-ωPBE-D3(BJ)": 9.4, "ωB97M-V in C-PCM": 9.1}}], "net_reaction": {"about": "That bond's reaction with the neutral reagent, between separate molecules in the continuum with no explicit water, each at 1 mol/L but for water, which is pure. Against eight measured equilibria, ωB97M-V's net reactions are 28 kJ/mol (109%) too favourable for the four in which HF replaces a borate's OH, and 6 (47%) off on average for the rest. Against the NBS tables (Wagman et al., J. Phys. Chem. Ref. Data 11, Suppl. 2, 1982), ωB97M-V in SMD hydrates a lone HF 14 kJ/mol (43%) too weakly, and a water 4 kJ/mol (16%) too strongly, which by itself makes the side with HF too high.", "smiles": "F + [OH][GeH]([SiH3])[SiH3] >> O + [F][GeH]([SiH3])[SiH3]", "free_energy_at_25_C_kJ_per_mol": {"ωB97M-V": -32.4, "PBE0-D3(BJ)": -28.9, "r²SCAN-D4": -31.7, "LC-ωPBE-D3(BJ)": -31.2, "CCSD(T)": -27.7, "ωB97M-V in C-PCM": -30.6}, "energy_without_thermal_terms_by_ωB97M-V_kJ_per_mol": -40.1}, "starts_in_the_search": 10672, "doubts": ["Some of these results are doubtful; see the notes after them."], "series": ["Ge–OH, with H or SiH₃ on the centre, in which what changes is the number of SiH₃ groups on the centre", "GeH(SiH₃)₂–OH with each etchant"], "structures_ang": {"the separate cluster": ["O -0.062 -1.923 1.148", "Ge 0.509 -0.267 0.570", "Si -1.205 1.333 1.089", "Si 1.058 -0.444 -1.761", "H -0.868 -2.200 0.685", "H 1.766 -0.060 1.440", "H -2.443 0.994 0.341", "H -0.759 2.695 0.695", "H -1.500 1.316 2.546", "H -0.163 -0.792 -2.533", "H 1.589 0.853 -2.253", "H 2.079 -1.503 -1.968"], "the reactants' complex": ["Si 1.490 -0.785 -0.756", "Ge -0.667 0.219 -0.472", "Si -1.962 0.822 -2.392", "O -0.197 2.013 0.224", "F -1.357 -2.099 -1.256", "O 1.328 3.288 -1.459", "O -0.163 -2.116 2.678", "O 0.907 1.725 2.576", "O -1.236 -3.522 0.655", "H 2.533 0.175 -0.315", "H 1.587 -2.029 0.043", "H 1.684 -1.097 -2.194", "H -1.462 -0.199 0.771", "H -1.936 2.296 -2.556", "H -1.372 0.175 -3.588", "H -3.360 0.362 -2.207", "H 0.246 1.950 1.131", "H -1.298 -2.739 -0.426", "H 2.270 3.098 -1.321", "H 0.412 2.543 -0.388", "H 1.258 4.255 -1.408", "H 0.793 -2.267 2.757", "H -0.243 -1.175 2.451", "H 1.802 1.358 2.489", "H 0.413 1.053 3.074", "H -0.811 -3.020 1.408", "H -0.658 -4.283 0.481"], "saddle 1": ["Si 1.508 -0.738 -0.699", "Ge -0.701 0.151 -0.470", "Si -1.974 0.840 -2.370", "O -0.229 2.020 0.208", "F -1.323 -1.946 -1.160", "O 1.350 3.212 -1.533", "O -0.258 -2.251 2.657", "O 0.876 1.728 2.596", "O -1.221 -3.516 0.584", "H 2.511 0.271 -0.272", "H 1.649 -1.958 0.133", "H 1.737 -1.084 -2.123", "H -1.471 -0.170 0.816", "H -1.933 2.318 -2.503", "H -1.394 0.219 -3.586", "H -3.380 0.394 -2.207", "H 0.216 1.971 1.107", "H -1.268 -2.751 -0.295", "H 2.290 3.073 -1.335", "H 0.387 2.520 -0.409", "H 1.248 4.176 -1.590", "H 0.690 -2.422 2.780", "H -0.314 -1.302 2.456", "H 1.844 1.667 2.547", "H 0.593 0.860 2.928", "H -0.823 -3.050 1.393", "H -0.611 -4.235 0.345"], "intermediate 1": ["Si -2.179 2.126 2.201", "Ge -0.880 0.493 1.028", "Si -1.515 -0.194 -1.177", "O -0.022 2.540 -0.164", "F -1.368 -1.076 1.985", "O 1.452 -2.745 -0.748", "O 2.748 -0.670 -0.240", "O 1.984 1.486 -1.742", "O -0.162 -3.271 1.104", "H -1.290 2.972 3.037", "H -2.889 2.983 1.219", "H -3.173 1.448 3.071", "H 0.613 0.443 1.380", "H -2.284 -1.463 -1.103", "H -2.364 0.859 -1.788", "H -0.312 -0.401 -2.020", "H 0.712 2.256 -0.759", "H -0.640 -2.477 1.450", "H -0.640 3.027 -0.731", "H 1.973 -1.845 -0.541", "H 0.971 -2.632 -1.586", "H 2.475 0.105 -0.795", "H 2.561 -0.405 0.675", "H 1.606 1.200 -2.590", "H 2.724 2.068 -1.980", "H 0.749 -2.942 0.011", "H -0.852 -3.884 0.805"], "held point 1": ["Si -2.408 1.936 2.353", "Ge -0.905 0.460 1.201", "Si -1.397 -0.056 -1.094", "O 0.350 3.217 -0.463", "F -1.206 -1.155 2.055", "O 1.476 -2.817 -0.791", "O 2.639 -0.730 -0.084", "O 2.071 1.360 -1.739", "O -0.311 -3.419 0.885", "H -2.251 3.305 1.803", "H -3.799 1.465 2.141", "H -2.090 1.931 3.802", "H 0.577 0.692 1.543", "H -2.507 -1.041 -1.098", "H -1.832 1.186 -1.778", "H -0.218 -0.627 -1.784", "H 0.934 2.589 -0.939", "H -0.668 -2.621 1.337", "H -0.395 3.362 -1.065", "H 1.951 -1.912 -0.492", "H 1.057 -2.657 -1.655", "H 2.432 0.030 -0.689", "H 2.311 -0.458 0.788", "H 1.668 1.038 -2.561", "H 2.882 1.814 -2.023", "H 0.714 -3.052 -0.112", "H -1.076 -3.841 0.459"], "the products' complex": ["Si -2.404 0.739 -1.405", "Ge -0.985 2.229 -0.168", "Si -1.851 3.345 1.773", "O 0.760 -2.950 0.261", "F 0.254 1.065 0.590", "O 3.138 -2.084 0.693", "O 0.849 -1.980 -2.114", "O -0.671 -1.325 1.642", "O 2.318 0.003 -0.900", "H -1.590 -0.003 -2.399", "H -3.442 1.545 -2.092", "H -3.037 -0.210 -0.457", "H -0.059 3.095 -1.044", "H -0.729 3.973 2.513", "H -2.818 4.380 1.329", "H -2.532 2.345 2.630", "H 0.142 -2.339 0.809", "H 0.691 -2.631 -0.714", "H 3.008 -1.250 0.179", "H 1.718 -2.687 0.530", "H 3.330 -1.805 1.602", "H 0.016 -1.638 -2.474", "H 1.373 -1.184 -1.854", "H -1.620 -1.366 1.443", "H -0.383 -0.439 1.339", "H 1.646 0.500 -0.390", "H 2.880 0.672 -1.323"]}, "notes_on_the_results": {"doubts": ["For the reactants' complex: a further imaginary mode of 104i cm⁻¹ remained, though it was pushed along that mode and relaxed again.", "The highest point of the climb is held point 1, and no saddle, so the barrier is only a rough one."]}, "run_times": ["search by a learned potential (OrbMol-v2) plus a model of solvation (27 atoms): 710 s on 32 vCPUs (AMD EPYC).", "convergence of saddles, with the descents to their ends, by B3LYP-D4 in C-PCM water, in PySCF, 2 runs (27 atoms): 772 to 934 s each on 8 vCPUs (Intel Xeon).", "relaxation of the lowest candidates by B3LYP-D4 in C-PCM water, in PySCF, 5 runs (27 atoms): 85 to 480 s each on 8 vCPUs (AMD EPYC).", "vibrations by B3LYP-D4 in C-PCM water, in PySCF, 6 runs (27 atoms): 683 to 1,261 s each on 16 vCPUs (AMD EPYC, Intel Xeon).", "def2-TZVPD single points in PySCF, in four functionals in SMD water, and in ωB97M-V also in C-PCM and a vacuum, 11 runs (2 to 27 atoms): 11 to 1,027 s each on 4 vCPUs (AMD EPYC, Intel Xeon).", "search by a learned potential (OrbMol-v2) plus a model of solvation, 3 runs (11 to 15 atoms): 15 to 392 s each on 16 vCPUs (AMD EPYC).", "relaxation of the lowest candidates by B3LYP-D4 in C-PCM water, in PySCF, 5 runs (2 to 15 atoms): 12 to 165 s each on 4 vCPUs (AMD EPYC, Intel Xeon).", "vibrations by B3LYP-D4 in C-PCM water, in PySCF, 5 runs (2 to 15 atoms): 7 to 311 s each on 4 vCPUs (AMD EPYC).", "search by a learned potential (OrbMol-v2) plus a model of solvation, 2 runs (2 to 3 atoms): 10 to 11 s each on 4 vCPUs (AMD EPYC)."]}